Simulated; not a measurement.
{"step": "HCOOH* + Cl* → HCOO* + HCl*", "covered_by": "Cl*, 8 in the cell, or 7.8 a nm²", "face": "Ir(111)", "about": "Part of a network of reactions for the thermal atomic layer deposition of Ir on itself. The slab was cut from the crystal at rev-vdW-DF2's lattice (a = 3.859 Å), and is 11.1 Å thick, with its lowest 67% of atoms held. In rev-vdW-DF2's tests of this slab with Cl, CO and an adatom, a finer k-mesh than the energies' moved an energy of adsorption by up to 0.02 eV (1.0%), a wider cell (where the site was the same) by 0.05 eV (2.3%), and more held layers by 0.06 eV (2.9%), where the percentages are of those energies' mean size.", "method": "Plane-wave PAW DFT in our DFT code. rev-vdW-DF2 made the structures and vibrations, from starts that learned potentials proposed, and r²SCAN+rVV10, optB88-vdW and RPBE are single points on those structures. optB88-vdW is close kin to rev-vdW-DF2, so their agreement shows little. RPBE has no dispersion, so it binds large fragments too weakly, to the slab and to each other. A star marks what is adsorbed. Energies are electronic, with no zero-point energy unless they say so. PET-MAD ran with D3 dispersion. The slab is Ir96, with its lowest 64 atoms held, in a cell of 1.03 nm² by 30 Å, with a dipole correction. Its k-mesh is 2×2 shifted for structures and 3×3 shifted for energies, which are extrapolated from a Gaussian smearing of 0.2 eV. Each energy had a search for lower electronic states. rev-vdW-DF2's also tested for a magnet, and the other methods have spin only where it found one. In a bond or a structure the slab's atoms are marked (s) and the layer's (l), and z is from the slab's highest atom under the layer alone. Atoms count as bonded within 1.22 times the sum of their covalent radii plus 0.1 Å, and hollows of different stacking aren't told apart. Wavenumbers are with the slab held still, so by the reduced mass the stretch of a bond to one of its atoms is too low, by up to about half where that atom is much the lighter. The layer is held still too, so the stretch of a heavy atom's bond to one of its light atoms can be several times too low. The layer's copies are spectators, and whatever the equation names is added to them. Every structure has that same count, which stay whole on the slab but are arranged anew, and its energy is taken against the layer alone, as its own search arranged it, which needn't be the lowest way. What is added can squeeze the spectators into the rest of a small cell, which can cost more than on a wide face at this coverage. Only a metal atom that is added, bare or in a complex, may bond to spectators, and not if one of its ligands is their like. Any other bond to one counts as another species, and so as another step. Whether such a layer would form, or last at a process's temperature, isn't tested here. Each reactant and product is at its lowest found, in a cell of its own with the whole layer.", "the_layer_alone_in_rev-vdW-DF2": {"copies_by_their_bonds": {"Cl to 1 Ir": 4, "Cl to 3 Ir": 4}}, "search": "The learned potential PET-MAD began 18 scans and 40 guesses with the bonds half made, tried tops in 80 further arrangements of the spectators, and refined the lowest. A further search put DFT's top on the clean face among the spectators. DFT tried only the lowest few paths, and a lower one may exist. Moves between sites, of the spectators too, are taken to be faster than the step.", "known_errors": ["Against 15 barriers of small molecules on Ru, Rh, Ir and NiAl, derived from measurements (three are those of functionals that match molecular beams, one of them RPBE), the mean absolute error was 0.41 eV (46% of the mean size) in rev-vdW-DF2, 0.50 (55%) in r²SCAN+rVV10, 0.35 (39%) in optB88-vdW and 0.16 (18%) in RPBE. On average rev-vdW-DF2 put the 7 from the gas 0.56 eV (77%) too low, the 5 splittings on the surface 0.29 eV (31%) too low and the 3 recombinations 0.28 eV (22%) too high. In rev-vdW-DF2, 29 differences between them of over 0.2 eV (0.87 on average) were 58% off, and 86% had the right sign. So rev-vdW-DF2 missed our pass mark (0.2 eV and 25%, with differences under 50% off and 85% right in sign). RPBE met it. Trends between faces are barely tested. No measured case had a halogen, a precursor or a large ligand, or was on Mo or a silicide.", "That check is of clean faces. Among spectators only two values were checked, water's binding among O on Ru and CO's barrier to burning among O on Rh (with 0.44 of a layer, against the measured 0.5), and the mean absolute error was 0.18 eV (20% of the mean size) in rev-vdW-DF2, 0.33 (37%) in r²SCAN+rVV10, 0.18 (21%) in optB88-vdW and 0.27 (30%) in RPBE. These are too few for a pass.", "A lower arrangement may exist. A fragment that is no step's reactant has seldom had such a start.", "Of 161 random states and tops on covered faces, a search twice as long from another seed found one lower by over 0.1 eV for 29 (18%), by 1.12 eV at most, and only a higher one for 25. It found one for 1 of the 2 that had none.", "In 14 random cases with no spin in the narrower cells, VASP's r²SCAN+rVV10 gave the saddles' heights over their two ends within 0.008 eV of this program's on average (1.0% of their mean size), and 0.04 eV at worst."], "outcome": "The top is a saddle that was converged on DFT's forces, with a negative curvature along its mode. DFT relaxations from its two sides gave the structures before and after it. Those could stop at 0.05 eV/Å, so either may be a shelf and no true minimum.", "top_above_the_reactants_eV": {"covered": {"rev-vdW-DF2": 0.67, "r²SCAN+rVV10": 0.52, "optB88-vdW": 0.76, "RPBE": 1.77, "range": "1.25 eV, 134% of their mean size (0.24 eV without RPBE)"}, "clean": {"rev-vdW-DF2": 0.35, "r²SCAN+rVV10": 0.34, "optB88-vdW": 0.3, "RPBE": 0.44}}, "top_above_the_products_eV": {"covered": {"rev-vdW-DF2": 0.53, "r²SCAN+rVV10": 0.47, "optB88-vdW": 0.63, "RPBE": 1.26, "range": "0.79 eV, 109% of their mean size (0.16 eV without RPBE)"}, "clean": {"rev-vdW-DF2": -0.2, "r²SCAN+rVV10": -0.23, "optB88-vdW": -0.18, "RPBE": -0.09}}, "reaction_energy_eV": {"covered": {"rev-vdW-DF2": 0.13, "r²SCAN+rVV10": 0.06, "optB88-vdW": 0.13, "RPBE": 0.51, "range": "0.45 eV, 217% of their mean size (0.07 eV without RPBE)", "signs": "agree"}, "clean": {"rev-vdW-DF2": 0.55, "r²SCAN+rVV10": 0.58, "optB88-vdW": 0.48, "RPBE": 0.53}}, "rise_of_the_top_from_the_clean_face_eV": {"rev-vdW-DF2": 1.66, "r²SCAN+rVV10": 1.84, "optB88-vdW": 1.65, "RPBE": 2.47, "range": "0.82 eV, 43% of their mean size (0.19 eV without RPBE)", "signs": "agree"}, "rates": {"about": "By transition-state theory, at kT/h over the highest in free energy of the top and the two sides, with no tunnelling, diffusion or count of equivalent paths. Where two fragments meet, a constant is per site, and is to be multiplied by both coverages. The adsorbate's atoms vibrate harmonically on a rigid slab, with imaginary modes and those under 50 cm⁻¹ raised to that, which understates the entropy of what is loosely bound. They leave out the layer's own vibrations and the entropy of its arrangements.", "°C": [200, 300, 400], "forward": {"rev-vdW-DF2_zero_point_change_to_the_top_eV": -0.11, "rev-vdW-DF2_prefactor_over_the_top_at_300_°C_per_s": "6.4e+09", "log10_rate_constant_per_s": {"rev-vdW-DF2": [3.9, 4.9, 5.6], "r²SCAN+rVV10": [5.4, 6.1, 6.6], "optB88-vdW": [2.9, 4.1, 4.9], "RPBE": [-7.9, -4.8, -2.7], "range": [13.3, 10.9, 9.3], "range_without_RPBE": [2.5, 2.0, 1.7]}}, "backward": {"rev-vdW-DF2_zero_point_change_to_the_top_eV": -0.03, "rev-vdW-DF2_prefactor_over_the_top_at_300_°C_per_s": "1.1e+11", "log10_rate_constant_per_s": {"rev-vdW-DF2": [5.8, 6.7, 7.3], "r²SCAN+rVV10": [6.5, 7.3, 7.8], "optB88-vdW": [4.7, 5.8, 6.6], "RPBE": [-2.0, 0.3, 1.8], "range": [8.5, 7.0, 6.0], "range_without_RPBE": [1.8, 1.5, 1.2]}}}, "in_rev-vdW-DF2": {"apart": {"HCOOH*": "it lies clear of the slab", "Cl*": "Cl to 2 Ir", "HCl*": "it lies clear of the slab", "HCOO*": "O to 1 Ir (×2)"}, "along_the_path": {"before": {"eV_against_the_top_on_the_structures_mesh": -0.04, "parting_O4–H5_Å": 1.06, "forming_H5–Cl6_Å": 1.8, "bonded": "O to 1 Ir (×2); Cl to 1 Ir"}, "top": {"eV_against_the_top_on_the_structures_mesh": 0.0, "parting_O4–H5_Å": 1.27, "forming_H5–Cl6_Å": 1.51, "bonded": "O to 1 Ir (×2); Cl to 1 Ir"}, "after": {"eV_against_the_top_on_the_structures_mesh": -0.03, "parting_O4–H5_Å": 1.59, "forming_H5–Cl6_Å": 1.36, "bonded": "O to 1 Ir (×2); Cl to 1 Ir"}}, "at_the_top": {"bonds_to_the_slab_Å": {"O1–Ir(s)": [2.13], "O4–Ir(s)": [2.12], "Cl6–Ir(s)": [2.42]}, "own_bonds_Å": {"O1–C2": 1.25, "C2–H3": 1.1, "C2–O4": 1.31, "H5–Cl6": 1.51}, "bader_charge_e": -0.35, "bader_charges_e": {"O1": -1.07, "C2": 1.53, "H3": 0.12, "O4": -1.08, "H5": 0.5, "Cl6": -0.34}, "work_function_eV": {"the_layer_alone": 6.01, "with_it": 5.53}, "wavenumbers_cm-1": "482i 153 169 171 230 262 304 344 396 503 755 898 935 1180 1241 1319 1515 3019", "to_the_nearest_spectators_Å": ["C2–Cl(l) 2.58", "O1–Cl(l) 2.89", "O4–Cl(l) 2.90"], "structure_Å": "O1 0.00 0.00 2.05; C2 -1.06 0.29 2.63; H3 -1.08 0.32 3.73; O4 -2.24 0.38 2.04; H5 -3.01 1.32 2.41; Cl6 -3.87 2.57 2.42; Ir(s) 0.31 0.31 -0.04; Ir(s) -2.40 0.36 -0.08; Ir(s) -3.78 2.71 0.01; Cl(l) -0.74 2.83 2.33; Cl(l) 2.86 0.32 2.30; Cl(l) -2.33 -2.51 1.86"}}, "notes": ["HCOOH* is bound differently on the clean face (O to 1 Ir), so the two faces' values are of unlike states.", "HCl* is bound differently on the clean face (Cl to 1 Ir), so the two faces' values are of unlike states.", "Where a top lies below the reactants or the products, the barrier is only the rise to the higher of those."], "run_times": ["a search for a fragment's layers with the learned potential PET-MAD (112 atoms): 2,053 s on 16 vCPUs (AMD EPYC).", "anneals by molecular dynamics, and relaxations with a learned potential, and not DFT (104 atoms): 101 s on one shared H100.", "relaxations with a learned potential, and not DFT (104 atoms): 1 s on one shared H100.", "rev-vdW-DF2 relaxation of a slab in our DFT code, 5 runs (104 atoms): 65 to 178 s each on 16 vCPUs (AMD EPYC).", "rev-vdW-DF2 single point on a slab in our DFT code, with a search for lower electronic states, 4 runs (104 to 110 atoms): 75 to 822 s each on 16 vCPUs (AMD EPYC, Intel Xeon).", "a search for a fragment's poses with the learned potential PET-MAD (101 atoms): 772 s on 16 vCPUs (AMD EPYC).", "a search for a step's saddles with the learned potential PET-MAD, 3 runs (102 to 110 atoms): 936 to 3,917 s each on 16 vCPUs (AMD EPYC, Intel Xeon).", "a search for a fragment's poses among spectators with the learned potential PET-MAD (109 atoms): 911 s on 16 vCPUs (Intel Xeon).", "rev-vdW-DF2 search for a saddle and its ends in our DFT code, with the learned potential PET-MAD choosing the steps (110 atoms): 838 s on 16 vCPUs (Intel Xeon).", "r²SCAN+rVV10 single point on a slab in our DFT code, with a search for lower electronic states, 2 runs (104 to 110 atoms): 323 to 359 s each on 16 vCPUs (AMD EPYC).", "optB88-vdW single point on a slab in our DFT code, with a search for lower electronic states, 2 runs (104 to 110 atoms): 94 to 101 s each on 16 vCPUs (AMD EPYC).", "RPBE single point on a slab in our DFT code, with a search for lower electronic states, 2 runs (104 to 110 atoms): 64 to 243 s each on 16 vCPUs (AMD EPYC, Intel Xeon).", "rev-vdW-DF2 force constants of an adsorbate by finite differences in our DFT code (110 atoms): 817 s on 16 vCPUs (AMD EPYC)."]}